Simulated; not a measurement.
{"formula": "Cu3NbSe4", "space_group": "P-43m", "property": "relaxed structure and ground state", "method": {"name": "vdW-DF3-opt2", "program": "VASP 6.6.1", "in_general": "The crystal is relaxed with density functional theory in VASP, a plane-wave PAW code, using vdW-DF3-opt2, a nonlocal van der Waals functional, with spin. DFT starts from a learned potential's guess (PET-MAD or PET-OMat) where that lies near the starting structure, and from the starting structure too where the guess goes far. A few collinear magnetic orders are tried wherever a moment survives, and the relaxation keeps the starting symmetry unless such an order lowers it. All this is at 0 K, for perfectly ordered crystals, without zero-point energy, spin–orbit coupling or a Hubbard U. VASP gives the energies, forces and stresses, and our own optimiser moves the atoms and the cell, with the stress corrected for the finite cutoff."}, "structure": {"cell": {"a": 5.624}, "sites": [["Cu", "3c", 0, 0.5, 0.5], ["Nb", "1b", 0.5, 0.5, 0.5], ["Se", "4e", 0.2468, 0.2468, 0.2468]], "relaxed_in": "vdW-DF3-opt2", "starting_structure": "a calculated one from the Materials Project", "before_relaxation": {"space_group": "P-43m", "cell": {"a": 5.665}, "sites": [["Cu", "3c", 0, 0.5, 0.5], ["Nb", "1b", 0.5, 0.5, 0.5], ["Se", "4e", 0.2499, 0.2499, 0.2499]]}}, "values": {"volume_Å3_per_atom": 22.24, "density_g_per_cm3": 5.6, "formation_energy_eV_per_atom": -0.478, "band_gap_eV": 1.31, "least_direct_gap_eV": 1.74, "magnetic_order": "none"}, "notes_on_the_results": {"notes": ["Relaxed Cu₃NbSe₄: space group P-43m, 8 atoms in the primitive cell, 22.24 Å³ per atom, 5.60 g/cm³", "Neighbours: Cu has 4 Se at 2.45 Å and 2 Nb at 2.81 Å [CuSe₄ tetrahedron]. Nb has 4 Se at 2.47 Å and 6 Cu at 2.81 Å [NbSe₄ tetrahedron]. Se has 3 Cu at 2.45 Å and 1 Nb at 2.47 Å. The shortest Cu–Cu distance is 3.98 Å.", "Formation energy: −0.478 eV per atom, from fcc Cu (space group Fm-3m), bcc Nb (space group Im-3m) and trigonal Se (space group P3_121).", "Magnetism: no moments survive from a start with parallel spins.", "Band gap (vdW-DF3-opt2): 1.31 eV, indirect, from R to X. The least direct gap is 1.74 eV, at X."]}, "run_times": {"this_calculation": ["VASP, vdW-DF3-opt2 single point, 2 runs (8 atoms): 24 s (108 k-points) and 27 s (32 k-points, spin-polarised, light settings) on 16 vCPUs (Intel Xeon).", "The learned potential PET-OMat, finite-difference Hessian to precondition DFT's relaxation (8 atoms): 10 s on 4 vCPUs (AMD EPYC).", "VASP, vdW-DF3-opt2 relaxation (8 atoms, 32 k-points, 3 steps): 76 s on 16 vCPUs (Intel Xeon).", "VASP, vdW-DF3-opt2 single point with band energies (8 atoms, 54 k-points, bands at 59 k-points): 78 s on 16 vCPUs (Intel Xeon).", "Together these used 55 vCPU-minutes."]}}